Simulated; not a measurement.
{"title": "A matched pair for the selective deposition of HfO₂: HfCl₄, with SiMe₃(NMe₂) as the inhibitor, on nitrided Si and on SiO₂", "precursor": "HfCl₄ [hafnium tetrachloride]", "inhibitor": "SiMe₃(NMe₂) [(dimethylamino)trimethylsilane]", "co-reactant": "H₂O [water]", "series": ["Selective deposition: HfCl₄ [hafnium tetrachloride], after SiMe₃(NMe₂) [(dimethylamino)trimethylsilane], on two surfaces. The first is each member in turn, and the second is amorphous SiO₂ with 4.1 OH per nm²"], "method": "Plane-wave PAW DFT, on periodic slabs. Learned potentials quenched any glass and proposed the poses and paths, and r²SCAN+rVV10 refined the lowest, so it gives the structures, bond lengths and charges. The other functionals' energies are single points on those structures, with hybrids only where the slab has a gap. A lower pose or path may exist, and only a few sorts of first reaction were searched. On a layer those were up to three sorts at what is left of the surface, and one attack on the inhibitor.", "known_errors": "Such calculations failed our test of whether they predict a measured selectivity. A kinetic rule, which we fixed beforehand, turned their energies into a call of growth on one surface, on the other, or with no selectivity. It was right for 22 of 50 published cases (44%), where always saying “no selectivity” is right for 25. Of the 25 selective cases it got 6 and had 3 backwards, and it called 9 of the other 25 selective. Where all the functionals agreed it was right for 19 of 38. On 24 further cases it got 11, as does that same guess. This tests the slabs, the energies and that rule together, and says nothing of any one energy's accuracy. The simpler comparisons of rates that are given here weren't tested themselves, and neither they nor the methods' agreement should be read as a forecast of whether or where a film grows. Each surface is one small, ideal patch, which is taken to stay as it is. A rate is that of the most reactive site that was found, however scarce, so a face with few such sites can seem as reactive as one with many. Steps, grain boundaries, dirt, later reactions, the precursor's decomposition in the gas and the growth of nuclei are left out, so a ratio of first steps' rates isn't a film's selectivity. This method's transition states missed our check against measurements: r²SCAN+rVV10 put 18 of 19, mostly of small molecules on silicon and metals, lower against the gas than experiments do, and was off by 0.38 eV on average (76% of their mean size, or 3.7 decades in a rate at 250 °C), and rev-vdW-DF2 by 0.30 eV (59%). A second check judged r²SCAN+rVV10's mean errors by pass marks that we fixed beforehand. Its measurements are mostly of small molecules, and its desorptions mostly of weakly bound ones, near 200 K. The 55 free-energy barriers to desorption from metals were 22% off, mostly too high, which passes, but is no better than guessing one value for all (rev-vdW-DF2 was 30% off, mostly too low, and misses). Without Au and Ag r²SCAN+rVV10's error is 32%, which would miss. The 31 on bare oxides and graphite were 18% off, which passes (rev-vdW-DF2 was 29% off, and misses). The 20 prefactors of desorption were 1.5 decades off, mostly too high, which only just passes, but is no better than guessing one value for all. The 16 free-energy barriers to a first reaction on metals were 26% off, mostly too low, which misses (rev-vdW-DF2 was 26% off, mostly too low, and misses). The 14 free-energy barriers to a layer's decomposition on metals were 51% off, mostly too high, which misses, and is no better than guessing one value for all (rev-vdW-DF2 was 50% off, and misses). The worst was four times too high, in a perfect layer that left its fragments no free site, and 3 more layers gave no value. The 10 chances that a precursor reacts at a collision were 4.2 decades off, too high in 8, which misses, and is no better than guessing one value for all (rev-vdW-DF2 was 4.0 decades off, too high in 8, and misses). About half of those references are our estimates from the dose that saturates a face, whereas the calculation is for its best site. The 12 chances that H₂ or CH₄ reacts at a collision with a metal were 1.6 decades off, too high in 12, which passes (rev-vdW-DF2 was 1.0 decades off, too high in 10, and passes). The 43 full layers' densities were 27% off, which misses. On metals the outcome was right for 42 of 43 molecules that react on heating, and 18 of 27 that leave whole, which misses. Another 5 of its slowest cases hadn't ended. No rate was checked for a precursor of Mo, Ru or Hf, on a native oxide, or for any precursor on a layer. The SiO₂ slab isn't in its lowest form. The values here count from the slab as it was prepared, unless they say otherwise.", "definitions": "Energies are electronic ones, in eV, with no zero-point term. A binding energy, a top and a reaction energy count from the surface and the molecule apart, and are negative where they lie lower. A reaction's top is its highest saddle, or what stands in for one, and its products may lie higher still. Its barrier is that top above the whole molecule's bound state, as it's given. No barrier was searched between that state and the gas or a path's start, so the desorption barrier is taken as the binding's size. A reaction's values are those of the site where its path was followed, and its product may lie lower at another. A table of the fastest reaction's rates takes each method's own fastest at each temperature. But on a layer each reaction's way in from the gas was followed too, and gives the top where it's the harder step. A layer's loss counts from the intact layer, with any co-reactant apart. It's that of one of the better-held molecules, so a weaker one may go sooner, and the last ones later. A method that has no value for it is given r²SCAN+rVV10's in the fates. Those and the uptakes are a freshly dosed layer's, before any co-reactant. A star marks what is bound to the surface, and ·H a molecule or ligand that has taken up a hydrogen.", "rates": {"about": "Rates are by transition-state theory, from each named method's energies on r²SCAN+rVV10's structures, with a value for each temperature. The spread is the range of the methods' logarithms. rev-vdW-DF2 and optB88-vdW are close kin, so their agreement shows little. Gases are ideal, with their translation, rigid rotation, symmetry number and spin. Calculated vibrations are r²SCAN+rVV10's harmonic ones, of the whole molecule and of the surface's light atoms that it engages. A small imaginary one counts as real, and any under 50 cm⁻¹ is raised to that. Vibrations from the clean face are r²SCAN+rVV10's harmonic ones for the same sort of state without the inhibitor, so they leave out any entropy that crowding takes. Estimated vibrations come from a rule of ours, which turns a gas's rigid motions into soft vibrations and is fitted to calculated ones, so their prefactors are only typical ones. On 919 calculated states, most of them outside that fit, it misses the free energy's thermal part by 12% on average (about 13-fold in a rate at 280 °C), and by far more with bulky ligands, so it's shifted to match a like calculated state where there is one. Every site is taken to cover 0.2 nm², to match the calculated one, to ignore its neighbours and to trap each molecule that strikes it while it's empty. Desorption follows from that by detailed balance. “At once” marks a constant over kT/h, about 10¹³ s⁻¹, where this theory fails and no spread is given. A reaction's rate is how fast an unreacted site is converted for good, if that were its only reaction. A product can fall back until its by-product leaves, or until a further step uses it up, which is assumed to take a second. Only the time that a site spends unreacted is counted, so a rate can exceed that step's. A layer's group that leaves as a molecule counts as lost only once it's in the gas. The rate includes the wait for a molecule, so it can't exceed the collisions, and methods that all reach that limit may still differ on the barrier. Tunnelling, other conformers and a weakly bound molecule's free gliding are left out, so the spread isn't the whole error. These are single steps on an ideal face, and not rates of growth.", "celsius": [150, 250, 350], "pressures_Pa": {"precursor": 10, "inhibitor": 100, "co-reactant": 100}}, "surfaces": {"nitrided Si": {"is": "Si(100)-(2×1), with one NH₂ and one H on each dimer, and every NH₂ on the same side of the row", "slab's_band_edges_from_the_vacuum_eV": {"r²SCAN+rVV10": {"highest_filled": -4.52, "lowest_empty": -3.01}, "HSE06-D3(BJ)": {"highest_filled": -4.82, "lowest_empty": -2.85}}}, "SiO₂": {"is": "amorphous SiO₂ with 4.1 OH per nm²", "note": "This is one patch of 1.5 nm² of one glass, whose sites differ from each other and from other patches'. It has strained small rings, and hollows about 5 Å deep.", "slab's_band_edges_from_the_vacuum_eV": {"r²SCAN+rVV10": {"highest_filled": -8.15, "lowest_empty": -1.93}, "HSE06-D3(BJ)": {"highest_filled": -9.09, "lowest_empty": -1.75}}}}, "precursor_on_the_clean_surfaces": {"nitrided Si": {"cell": "1.18 nm², 88 atoms before the gas, 2×2 k-points and 510 eV", "whole_molecule": {"held_by": "2 bonds between its Hf and the face's N", "shortest_distances_Å": {"its Hf to the face's N": 2.41}, "its_most_stretched_bond": "Hf–Cl, by 5%", "binding_energy_eV": {"r²SCAN+rVV10": -1.83, "rev-vdW-DF2": -1.6, "optB88-vdW": -1.76, "HSE06-D3(BJ)": -2.0, "ωB97M-V": -2.06, "spread": "0.46 eV (25%)"}, "vibrations": "calculated", "desorption": {"log10_prefactor_per_second_at_250_C": 18.4, "log10_rate_constant_per_second": {"r²SCAN+rVV10": [-1.7, 2.1, 4.7], "rev-vdW-DF2": [1.0, 4.3, 6.6], "optB88-vdW": [-1.0, 2.7, 5.2], "HSE06-D3(BJ)": [-3.8, 0.4, 3.3], "ωB97M-V": [-4.5, -0.1, 2.8], "spread": [5.5, 4.4, 3.8]}}}, "fastest_reaction_by_r²SCAN+rVV10_at_250_C": {"equation": "N–H* + HfCl₄ → N–HfCl₃* + HCl (one of its paths)", "doubts": ["Some of these results are doubtful; see the notes after them."], "sort": "exchange of its Cl with the face's N–H", "lengths_at_its_top_Å": {"N–H, parting": 2.49, "Hf–Cl, parting": 4.37, "Hf–N, forming": 2.01}, "barrier_eV": {"r²SCAN+rVV10": 1.47, "rev-vdW-DF2": 1.33, "optB88-vdW": 1.35, "HSE06-D3(BJ)": 1.42, "ωB97M-V": 1.54, "spread": "0.21 eV (14%)"}, "top_eV": {"r²SCAN+rVV10": -0.36, "rev-vdW-DF2": -0.27, "optB88-vdW": -0.42, "HSE06-D3(BJ)": -0.59, "ωB97M-V": -0.52, "spread": "0.32 eV (89%)"}, "desorption_barrier_of_the_by_product_eV": {"r²SCAN+rVV10": 0.37, "rev-vdW-DF2": 0.34, "optB88-vdW": 0.39, "HSE06-D3(BJ)": 0.39, "ωB97M-V": 0.36, "spread": "0.05 eV (14%)"}, "vibrations": "calculated", "log10_prefactor_per_second_at_250_C": 14.5, "notes_on_the_results": {"doubts": ["Its saddle is very loose, or another motion's."]}}, "log10_rate_of_the_fastest_reaction_per_site_per_second": {"r²SCAN+rVV10": [-3.1, 0.5, 2.2], "rev-vdW-DF2": [-1.2, 1.6, 1.7], "optB88-vdW": [-2.0, 1.4, 2.5], "HSE06-D3(BJ)": [-2.7, 0.9, 3.1], "ωB97M-V": [-3.9, -0.1, 2.3], "spread": [2.7, 1.7, 1.4]}, "other_reactions": [{"equation": "N–H* + HfCl₄ → N–HfCl₃* + HCl (one of its paths)", "r²SCAN+rVV10": {"top_eV": -0.63}, "notes_on_the_results": {"doubts": ["At its path's end the HCl has given its proton to another atom, so its desorption energy includes its forming again."]}}, {"equation": "Si–H* + HfCl₄ → Si–HfCl₃* + HCl", "r²SCAN+rVV10": {"top_eV": 0.51, "the_same_with_the_product_settled_to_a_lower_form_which_the_rates_do_not_use_eV": 0.63}}]}, "SiO₂": {"cell": "1.45 nm², 101 atoms before the gas, 1×1 k-points and 540 eV", "whole_molecule": {"held_by": "2 bonds between its Hf and the face's O and 2 hydrogen bonds between its Cl and the face's H", "shortest_distances_Å": {"its Hf to the face's O": 2.32, "its Cl to the face's H": 2.36}, "its_most_stretched_bond": "Hf–Cl, by 6%", "bader_charge_of_the_bound_molecule_e": -0.04, "binding_energy_eV": {"r²SCAN+rVV10": -1.32, "rev-vdW-DF2": -1.03, "optB88-vdW": -1.28, "HSE06-D3(BJ)": -1.36, "ωB97M-V": -1.44, "spread": "0.41 eV (31%)"}, "vibrations": "calculated", "desorption": {"log10_prefactor_per_second_at_250_C": 17.4, "log10_rate_constant_per_second": {"r²SCAN+rVV10": [3.0, 5.7, 7.6], "rev-vdW-DF2": [6.4, 8.5, 9.9], "optB88-vdW": [3.5, 6.2, 8.0], "HSE06-D3(BJ)": [2.5, 5.4, 7.3], "ωB97M-V": [1.6, 4.6, 6.7], "spread": [4.8, 3.9, 3.2]}}}, "fastest_reaction_by_r²SCAN+rVV10_at_250_C": {"equation": "O–H* + HfCl₄ → O–HfCl₃* + HCl", "sort": "exchange of its Cl with the face's O–H", "lengths_at_its_top_Å": {"O–H, parting": 1.39, "H–Cl, forming": 1.43, "Hf–O, forming": 2.1}, "barrier_eV": {"r²SCAN+rVV10": 0.59, "rev-vdW-DF2": 0.57, "optB88-vdW": 0.59, "HSE06-D3(BJ)": 0.63, "ωB97M-V": 0.72, "spread": "0.15 eV (25%)"}, "top_eV": {"r²SCAN+rVV10": -0.73, "rev-vdW-DF2": -0.47, "optB88-vdW": -0.69, "HSE06-D3(BJ)": -0.73, "ωB97M-V": -0.72, "spread": "0.26 eV (36%)"}, "desorption_barrier_of_the_by_product_eV": {"r²SCAN+rVV10": 0.5, "rev-vdW-DF2": 0.4, "optB88-vdW": 0.49, "HSE06-D3(BJ)": 0.43, "ωB97M-V": 0.49, "spread": "0.10 eV (20%)"}, "vibrations": "calculated", "log10_prefactor_per_second_at_250_C": 12.5}, "log10_rate_of_the_fastest_reaction_per_site_per_second": {"r²SCAN+rVV10": [4.2, 4.1, 4.0], "rev-vdW-DF2": [4.1, 3.7, 3.1], "optB88-vdW": [4.2, 4.1, 4.0], "HSE06-D3(BJ)": [4.2, 4.1, 4.0], "ωB97M-V": [4.1, 4.1, 4.0], "spread": [0.1, 0.4, 0.9]}}}, "inhibitor_on_the_clean_surfaces": {"nitrided Si": {"cell": "1.18 nm², 88 atoms before the gas, 2×2 k-points and 510 eV", "whole_molecule": {"held_by": "no bond or hydrogen bond, going by distances", "shortest_distances_Å": {"its N to the face's H": 2.54}, "binding_energy_eV": {"r²SCAN+rVV10": -0.55, "rev-vdW-DF2": -0.49, "optB88-vdW": -0.69, "HSE06-D3(BJ)": -0.61, "ωB97M-V": -0.62, "spread": "0.20 eV (36%)"}, "vibrations": "calculated", "desorption": {"log10_rate_constant_per_second": {"r²SCAN+rVV10": ["at once", "at once"], "rev-vdW-DF2": [12.6, "at once", "at once"], "optB88-vdW": [10.3, 11.7, 12.6], "HSE06-D3(BJ)": [11.3, 12.4, "at once"], "ωB97M-V": [11.2, 12.3, "at once"]}}}, "fastest_reaction_by_r²SCAN+rVV10_at_250_C": {"equation": "N–H* + SiMe₃(NMe₂) → N–SiMe₃* + HNMe₂", "sort": "exchange of its NMe₂ with the face's N–H", "lengths_at_its_top_Å": {"N–H, parting": 1.65, "H–N, forming": 1.08, "Si–N, forming": 2.42}, "barrier_eV": {"r²SCAN+rVV10": 1.26, "rev-vdW-DF2": 1.19, "optB88-vdW": 1.25, "HSE06-D3(BJ)": 1.31, "ωB97M-V": 1.35, "spread": "0.16 eV (13%)"}, "top_eV": {"r²SCAN+rVV10": 0.71, "rev-vdW-DF2": 0.7, "optB88-vdW": 0.57, "HSE06-D3(BJ)": 0.7, "ωB97M-V": 0.73, "spread": "0.16 eV (23%)"}, "reaction_energy_with_the_by_product_in_the_gas_eV": {"r²SCAN+rVV10": -0.34, "rev-vdW-DF2": -0.31, "optB88-vdW": -0.4, "HSE06-D3(BJ)": -0.45, "ωB97M-V": -0.4, "spread": "0.14 eV (41%)"}, "desorption_barrier_of_the_by_product_eV": {"r²SCAN+rVV10": 0.4, "rev-vdW-DF2": 0.39, "optB88-vdW": 0.51, "HSE06-D3(BJ)": 0.43, "ωB97M-V": 0.44, "spread": "0.12 eV (30%)"}, "vibrations": "calculated", "log10_prefactor_per_second_at_250_C": 10.6}, "log10_rate_of_the_fastest_reaction_per_site_per_second": {"r²SCAN+rVV10": [-10.8, -9.1, -7.8], "rev-vdW-DF2": [-10.7, -9.0, -7.8], "optB88-vdW": [-9.1, -7.7, -6.7], "HSE06-D3(BJ)": [-10.7, -8.9, -7.7], "ωB97M-V": [-11.1, -9.3, -8.0], "spread": [2.0, 1.6, 1.3]}, "other_reactions": [{"equation": "Si–H* + SiMe₃(NMe₂) → Si–SiMe₃* + HNMe₂", "doubts": ["Some of these results are doubtful; see the notes after them."], "r²SCAN+rVV10": {"top_eV": 0.79, "reaction_energy_with_the_by_product_in_the_gas_eV": 0.09}, "notes_on_the_results": {"doubts": ["A stretch of its way has no located saddle, and a higher one may lie there.", "One of its bonds parts where no saddle was located, so its saddle is that of another stage."]}}, {"equation": "Si–H* + SiMe₃(NMe₂) → Si–NMe₂* + SiHMe₃", "doubts": ["Some of these results are doubtful; see the notes after them."], "r²SCAN+rVV10": {"top_eV": 0.94, "reaction_energy_with_the_by_product_in_the_gas_eV": 0.07}, "notes_on_the_results": {"doubts": ["Its saddle is DFT's version of a proposed path's top, and wasn't joined to the reactants and the product, so a higher one may lie on the way."]}}]}, "SiO₂": {"cell": "1.45 nm², 101 atoms before the gas, 1×1 k-points and 540 eV", "whole_molecule": {"held_by": "1 hydrogen bond between its N and the face's H", "shortest_distances_Å": {"its N to the face's H": 1.61}, "its_most_stretched_bond": "Si–N, by 3%", "bader_charge_of_the_bound_molecule_e": 0.12, "binding_energy_eV": {"r²SCAN+rVV10": -1.08, "rev-vdW-DF2": -1.06, "optB88-vdW": -1.3, "HSE06-D3(BJ)": -1.18, "ωB97M-V": -1.06, "spread": "0.24 eV (22%)"}, "vibrations": "calculated", "desorption": {"log10_prefactor_per_second_at_250_C": 18.4, "log10_rate_constant_per_second": {"r²SCAN+rVV10": [6.5, 8.8, 10.3], "rev-vdW-DF2": [9.0, 10.5], "optB88-vdW": [4.0, 6.7, 8.6], "HSE06-D3(BJ)": [5.4, 9.6], "ωB97M-V": [6.9, 9.1, 10.6]}}}, "fastest_reaction_by_r²SCAN+rVV10_at_250_C": {"equation": "O–H* + SiMe₃(NMe₂) → O–SiMe₃* + HNMe₂", "doubts": ["Some of these results are doubtful; see the notes after them."], "sort": "exchange of its NMe₂ with the face's O–H", "lengths_at_its_top_Å": {"O–H, parting": 2.16, "H–N, forming": 1.02, "Si–O, forming": 1.93}, "barrier_eV": {"r²SCAN+rVV10": 0.45, "rev-vdW-DF2": 0.48, "optB88-vdW": 0.43, "HSE06-D3(BJ)": 0.54, "ωB97M-V": 0.38, "spread": "0.16 eV (36%)"}, "top_eV": {"r²SCAN+rVV10": -0.64, "rev-vdW-DF2": -0.59, "optB88-vdW": -0.87, "HSE06-D3(BJ)": -0.64, "ωB97M-V": -0.68, "spread": "0.28 eV (44%)"}, "reaction_energy_with_the_by_product_in_the_gas_eV": {"r²SCAN+rVV10": -0.99, "rev-vdW-DF2": -0.92, "optB88-vdW": -1.02, "HSE06-D3(BJ)": -1.01, "ωB97M-V": -1.0, "spread": "0.10 eV (10%)"}, "desorption_barrier_of_the_by_product_eV": {"r²SCAN+rVV10": 0.51, "rev-vdW-DF2": 0.47, "optB88-vdW": 0.66, "HSE06-D3(BJ)": 0.54, "ωB97M-V": 0.54, "spread": "0.19 eV (37%)"}, "vibrations": "calculated", "log10_prefactor_per_second_at_250_C": 12.1, "notes_on_the_results": {"doubts": ["An approximate top stands in for its transition state, so its rate is rough.", "Its top is a saddle that a separate search of ours found, and wasn't converged again here."]}}, "log10_rate_of_the_fastest_reaction_per_site_per_second": {"r²SCAN+rVV10": [4.4, 3.3, 2.6], "rev-vdW-DF2": [3.8, 2.8, 2.2], "optB88-vdW": [5.2, 5.1, 4.4], "HSE06-D3(BJ)": [4.1, 3.3, 2.6], "ωB97M-V": [4.8, 3.7, 2.9], "spread": [1.4, 2.3, 2.2]}}}, "inhibitor_layers": {"nitrided Si": {"no_layer": "No layer was built, since by r²SCAN+rVV10 the whole molecule leaves within a second even at 100 °C, and no reaction that was found would leave a lasting product within an hour at 1 kPa and up to 400 °C."}, "SiO₂": {"form": "a layer of SiC₃H₉ from SiMe₃(NMe₂), held by Si–O bonds, in place of some of the face's H (SiMe₃(NMe₂) + H* → SiC₃H₉* + C₂H₇N)", "molecules_in_the_cell": 4, "molecules_per_nm2": 2.8, "height_Å": 3.1, "bonds_to_the_face": {"Si–O": {"for_each_molecule": 1.0, "mean_Å": 1.67}}, "share_of_the_face_hidden_from_above": 0.79, "widest_opening_from_above_Å": 3.2, "widest_opening_with_one_missing_Å": 5.1, "face's_protons_left_in_the_cell": {"O–H": 2}, "energy_of_adding_the_first_eV": {"r²SCAN+rVV10": -1.06, "rev-vdW-DF2": -0.97, "optB88-vdW": -1.11, "HSE06-D3(BJ)": -1.12, "ωB97M-V": -1.06, "spread": "0.15 eV (14%)"}, "loss_by_heat": {"equation": "C₃H₉OSi* + H* → C₃H₁₀OSi", "doubts": ["Some of these results are doubtful; see the notes after them."], "top_eV": {"r²SCAN+rVV10": 1.49, "rev-vdW-DF2": 1.39, "optB88-vdW": 1.46, "HSE06-D3(BJ)": 1.59, "ωB97M-V": 1.52, "spread": "0.20 eV (13%)"}, "reaction_energy_with_the_by_product_in_the_gas_eV": {"r²SCAN+rVV10": 2.16, "rev-vdW-DF2": 1.95, "optB88-vdW": 2.21, "HSE06-D3(BJ)": 2.31, "ωB97M-V": 2.17, "spread": "0.36 eV (17%)"}, "vibrations": "calculated and estimated", "log10_rate_per_molecule_per_second": {"r²SCAN+rVV10": [-5.6, -1.4, 1.1], "rev-vdW-DF2": [-3.7, -0.4, 1.9], "optB88-vdW": [-6.0, -1.5, 1.2], "HSE06-D3(BJ)": [-7.2, -2.5, 0.2], "ωB97M-V": [-5.7, -1.7, 0.8], "spread": [3.5, 2.1, 1.7]}, "notes_on_the_results": {"doubts": ["Its top has no imaginary vibration among the atoms that were moved, so it's very flat, or needs more of the face to move.", "A path with a saddle 0.28 eV lower was passed over, for its poorer product or its other stages.", "The step C₃H₉OSi* + H* → C₃H₁₀OSi uses up a cell's 2 remaining acidic H, so by itself it can take at most 2 of its 4 molecules, and only thins the layer.", "The layer is crowded, in that its weakest molecule gains 0.4 eV less than a lone one in r²SCAN+rVV10. Any one molecule's loss can relieve that, so a fast loss may only thin the layer."]}}, "loss_by_H₂O": {"equation": "C₃H₉Si* + H₂O → C₃H₁₀OSi + H*", "doubts": ["Some of these results are doubtful; see the notes after them."], "top_eV": {"rev-vdW-DF2": 1.15, "ωB97M-V": 1.22}, "reaction_energy_with_the_by_product_in_the_gas_eV": {"rev-vdW-DF2": 0.29, "optB88-vdW": 0.51, "HSE06-D3(BJ)": 0.46, "ωB97M-V": 0.45}, "vibrations": "calculated", "log10_rate_per_molecule_per_second": {"rev-vdW-DF2": [-12.5, -9.8], "HSE06-D3(BJ)": [-14.0, -11.0, -9.0], "ωB97M-V": [-13.4, -10.5, -8.6]}, "notes_on_the_results": {"doubts": ["The layer is crowded, in that its weakest molecule gains 0.4 eV less than a lone one in r²SCAN+rVV10. Any one molecule's loss can relieve that, so a fast loss may only thin the layer."]}}}}, "precursor_on_a_full_layer": {"SiO₂": {"note": "These take the layer as given, though r²SCAN+rVV10 doesn't show it to stay at 350 °C.", "cell": "1.45 nm², with 149 atoms in the slab and its layer, 1×1 k-points and a cutoff of 540 eV", "whole_molecule": {"held_by": "no bond or hydrogen bond, going by distances", "shortest_distances_Å": {"its Hf to an inhibitor's C": 2.93}, "height_of_its_Hf_above_the_undisturbed_layer's_highest_heavy_atom_Å": 0.3, "bader_charge_of_the_bound_molecule_e": -0.02, "binding_energy_eV": {"r²SCAN+rVV10": -0.53, "rev-vdW-DF2": -0.39, "optB88-vdW": -0.66, "HSE06-D3(BJ)": -0.67, "ωB97M-V": -0.62, "spread": "0.28 eV (53%)"}, "vibrations": "estimated", "desorption": {"log10_prefactor_per_second_at_250_C": 16.5, "log10_rate_constant_per_second": {"r²SCAN+rVV10": [11.5, 12.5, 13.1], "rev-vdW-DF2": ["at once", "at once", "at once"], "optB88-vdW": [10.0, 11.3, 12.1], "HSE06-D3(BJ)": [9.8, 11.1], "ωB97M-V": [11.6, 12.4]}}}, "fastest_reaction_by_r²SCAN+rVV10_at_250_C": {"equation": "O–H* + HfCl₄ → O–HfCl₃* + HCl", "doubts": ["Some of these results are doubtful; see the notes after them."], "sort": "exchange of its Cl with the face's O–H", "lengths_at_its_top_Å": {"O–H, parting": 1.55, "H–Cl, forming": 1.36, "Hf–O, forming": 2.05}, "vibrations": "calculated and from the clean face and estimated", "log10_prefactor_per_second_at_250_C": 11.6, "notes_on_the_results": {"doubts": ["Its product is a lower form that another search met, perhaps at another place, and no path to that form was searched."]}}, "other_reactions": [{"equation": "O–[C₃H₉Si]* + HfCl₄ → O–HfCl₃* + [C₃H₉Si]Cl, where the inhibitor's group is in square brackets", "doubts": ["Some of these results are doubtful; see the notes after them."], "notes_on_the_results": {"doubts": ["Its saddle wasn't followed down to the reactants and the products.", "Its product is a lower form that another search met, perhaps at another place, and no path to that form was searched."]}}]}}, "precursor_on_a_layer_with_one_molecule_missing": {"SiO₂": {"note": "These take the layer as given, though r²SCAN+rVV10 doesn't show it to stay at 350 °C.", "cell": "1.45 nm², with 137 atoms in the slab and its layer, 1×1 k-points and a cutoff of 540 eV", "whole_molecule": {"held_by": "bonding of its Hf to the face's O", "shortest_distances_Å": {"its Hf to the face's O": 2.35}, "height_of_its_Hf_above_the_undisturbed_layer's_highest_heavy_atom_Å": -0.4, "bader_charge_of_the_bound_molecule_e": -0.06, "binding_energy_eV": {"r²SCAN+rVV10": -0.91, "rev-vdW-DF2": -0.67, "optB88-vdW": -0.95, "HSE06-D3(BJ)": -0.96, "ωB97M-V": -1.04, "spread": "0.37 eV (41%)"}, "vibrations": "estimated", "desorption": {"log10_prefactor_per_second_at_250_C": 17.4, "log10_rate_constant_per_second": {"r²SCAN+rVV10": [6.4, 8.5, 9.9], "rev-vdW-DF2": [9.2, 10.8, 11.9], "optB88-vdW": [5.9, 8.1, 9.6], "HSE06-D3(BJ)": [5.8, 8.0], "ωB97M-V": [4.8, 7.2, 8.8]}}}, "fastest_reaction_by_r²SCAN+rVV10_at_250_C": {"equation": "O–H* + HfCl₄ → O–HfCl₃* + HCl", "sort": "exchange of its Cl with the face's O–H", "lengths_at_its_top_Å": {"O–H, parting": 1.37, "H–Cl, forming": 1.45, "Hf–O, forming": 2.12}, "barrier_eV": {"r²SCAN+rVV10": 0.69, "rev-vdW-DF2": 0.6, "optB88-vdW": 0.62, "HSE06-D3(BJ)": 0.71, "ωB97M-V": 0.82, "spread": "0.22 eV (32%)"}, "top_eV": {"r²SCAN+rVV10": -0.22, "rev-vdW-DF2": -0.07, "optB88-vdW": -0.33, "HSE06-D3(BJ)": -0.25, "ωB97M-V": -0.23, "spread": "0.26 eV (118%)"}, "desorption_barrier_of_the_by_product_eV": {"r²SCAN+rVV10": 0.49, "rev-vdW-DF2": 0.39, "optB88-vdW": 0.46, "HSE06-D3(BJ)": 0.42, "ωB97M-V": 0.45, "spread": "0.10 eV (20%)"}, "vibrations": "calculated and from the clean face and estimated", "log10_prefactor_per_second_at_250_C": 13.1}, "log10_rate_of_the_fastest_reaction_per_site_per_second": {"r²SCAN+rVV10": [2.7, 2.1, 1.7], "rev-vdW-DF2": [1.0, 0.7, 0.6], "optB88-vdW": [3.8, 3.1, 2.6], "HSE06-D3(BJ)": [3.1, 2.5, 2.0], "ωB97M-V": [2.8, 2.2, 1.8], "spread": [2.8, 2.4, 2.0]}, "other_reactions": [{"equation": "O–[C₃H₉Si]* + HfCl₄ → O–HfCl₃* + [C₃H₉Si]Cl, where the inhibitor's group is in square brackets", "r²SCAN+rVV10": {"top_eV": 0.65}}]}}, "comparison": {"about": "These are calculated steps on ideal slabs, and no forecast of whether or where a film grows, even where the methods agree. A rule that we built on such steps called 22 of 50 published cases of selective deposition rightly (44%), where always saying “no selectivity” gets 25. What follows comes from the same states as the rates above. The precursor's uptake is how often an empty site gains it for at least a second. Where the bound molecule stays that long, every collision is assumed to count, less any that a calculated saddle before that state turns back. Otherwise it's the collisions times the chance of its likeliest reaction that leaves its central atom there. It has a range where a product can fall back or carry that atom off, or where the whole molecule, if it ignored its neighbours, would fill most sites but leaves within a second, as the further step that uses that state up takes a second or no time. Where r²SCAN+rVV10 has a by-product leave within that second, its calculated exit is the further step, and gives no range. By our own criterion the inhibitor stays where a lone molecule takes the layer's form within 100 s at 100 Pa, and then can't return to the gas within a second. A form that loses an H to a metal, or an acidic one to a bare metallic nitride's N or a metal's adsorbed O (whose hop to the metal is assumed), stays instead unless it's over 0.2 eV uphill in free energy, with that H adsorbed or gone as H₂ at 0.1 Pa, and always where we lack the H's energy. The layer is then taken to be complete, unless heat removes one of its molecules, or takes one over the top of a scission on a metal (other than a β hydrogen's), within a second, which may only thin it, and the precursor then has no rate. Nor has it where a form that wouldn't last crosses such a top, or loses one of two fragments other than H, sooner than it returns to the gas. Otherwise, where no form stays the surface is taken to be clean, though a few molecules may still break there, and where only another form does, whose layer wasn't calculated, the precursor has no rate. A layer is full by our own cut-off on what a further molecule gains, and a missing molecule's site is as it was before the inhibitor came. Further bonds, cross-links and reactions of a molecule's leftover ligands are left out, and only a few sorts of loss were searched. A form that has given off a by-product is assumed not to return, though on a hydroxylated oxide it might, by taking a neighbouring OH's proton.", "the_inhibitor's_fate": {"nitrided Si": {"r²SCAN+rVV10": ["reacts too slowly to stay", "reacts too slowly to stay", "reacts too slowly to stay"], "rev-vdW-DF2": ["reacts too slowly to stay", "reacts too slowly to stay", "reacts too slowly to stay"], "optB88-vdW": ["reacts too slowly to stay", "reacts too slowly to stay", "reacts too slowly to stay"], "HSE06-D3(BJ)": ["reacts too slowly to stay", "reacts too slowly to stay", "reacts too slowly to stay"], "ωB97M-V": ["reacts too slowly to stay", "reacts too slowly to stay", "reacts too slowly to stay"]}, "SiO₂": {"r²SCAN+rVV10": ["stays", "stays", "is thinned by heat"], "rev-vdW-DF2": ["stays", "stays", "is thinned by heat"], "optB88-vdW": ["stays", "stays", "is thinned by heat"], "HSE06-D3(BJ)": ["stays", "stays", "is thinned by heat"], "ωB97M-V": ["stays", "stays", "is thinned by heat"]}}, "log10_of_the_precursor's_uptake_on_nitrided Si_over_that_on_SiO₂": {"without the inhibitor": {"r²SCAN+rVV10": [0.0, "-1.6 to 0.0", -1.8], "rev-vdW-DF2": ["-2.1 to 0.1", -1.8, -1.4], "optB88-vdW": [0.0, "-1.3 to 0.0", -1.4], "HSE06-D3(BJ)": [0.0, -0.1, -0.3], "ωB97M-V": [0.0, 0.0, -0.5], "spread": [2.1, 1.8, 1.5]}}, "at_250_C": {"the inhibitor": "By r²SCAN+rVV10, on nitrided Si the inhibitor reacts too slowly to stay, and on SiO₂ it stays. On SiO₂ the inhibitor's own barrier is rough, as its top is no saddle. On SiO₂ heat removes a better-held molecule of the layer in very roughly 10^1 s (C₃H₉OSi* + H* → C₃H₁₀OSi, +2.2 eV), but that uses up the acidic H, and so only thins it. What that leaves can differ from the calculated gap. On SiO₂ one more molecule would still lower the free energy, by about 0.5 eV. On SiO₂ our full layer is denser than most measured trimethylsilyl layers on silica, so a real one may block far less.", "without the inhibitor": "By r²SCAN+rVV10, on nitrided Si the precursor is taken up by reacting (N–H* + HfCl₄ → N–HfCl₃* + HCl (one of its paths)), at about 10^2 s⁻¹, or at about 10^4 s⁻¹ if the whole molecule, which fills most sites but leaves within a second, is used up at once. On nitrided Si that uptake is an empty site's, but most sites hold the whole molecule, and so react at about 10^1 s⁻¹. On nitrided Si that reaction may have an easier way than the one that is given, so the rate may be too low. On SiO₂ the precursor is taken up by reacting (O–H* + HfCl₄ → O–HfCl₃* + HCl), at about 10^4 s⁻¹. Its calculated uptake is left undecided between the two by r²SCAN+rVV10 and optB88-vdW, but at least tenfold faster on SiO₂ by rev-vdW-DF2, but within tenfold on the two by HSE06-D3(BJ) and ωB97M-V. It's over 1 s⁻¹ on both by all 5 methods."}}, "run_times": {"about": "Measured hours of all the calculations that this pair draws on, most of which other records share. A card is a GPU.", "programs": ["dft", "dft", "PET-MAD-S 1.6.0", "simple-dftd3 1.7"], "r²SCAN+rVV10": {"core_hours": 508.12}, "rev-vdW-DF2": {"core_hours": 30.78}, "optB88-vdW": {"core_hours": 29.72}, "HSE06-D3(BJ)": {"core_hours": 107.13, "card_hours": 0.2}, "ωB97M-V": {"core_hours": 322.56, "card_hours": 0.4}, "searches, and other runs": {"core_hours": 287.64, "card_hours": 0.29}}}